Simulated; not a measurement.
{"material": "amorphous SiO₂/largely crystalline HfO₂ with an oxide layer of 50% Be and 50% Cs", "family": "dipole layers between amorphous silica and largely crystalline hafnia", "design": {"dopant": "Cs", "codopant": "Be", "share": 50}, "added_cations_1e14_per_cm2": {"Be": 3.63, "Cs": 3.63}, "method": "Learned potentials made this structure. NEP89 quenched the two films, and PET-MAD relaxed them, and then, with every mass set to 25 u, melted the middle of the stack at 5000 K, held it at 3200 K for 4.5 ps, cooled it to 1400 K in 9 ps and then to 100 K, and relaxed it. r²SCAN at 500 eV (PAW, Γ point, dipole correction) then relaxed it for up to 12 steps, towards 0.12 eV/Å. Atoms tagged 0 stayed where the potentials put them, and those tagged 2 moved as one body. The undoped stacks' and crystalline oxides' values were calculated beforehand in the DFT code, with the same PAW files. A threshold shift is the vacuum step of a blank, which is the same stack with a layer of HfO₂, less this stack's.", "check_against_measurements": "This method missed its check: for six elements, differences between mean shifts were 0.32 V off, where 0.25 was allowed and predicting no change gives 0.44. That supports a large change's direction, and not its size. The other quantities are unchecked. No measured shift was compared for Be. No measured shift was compared for Cs.", "limits": "There is no silicon channel, gate metal or fixed charge, and the layer was put at the interface by hand. The potentials have no explicit long-range electrostatics. PET-MAD's energies favour large dipoles more than r²SCAN's do, so it probably exaggerates differences between layers. The slab's free faces can set its gap. The melt's height is fixed by an assumed volume for each oxide, which the added thickness mostly repeats.", "note": "This is one small glass. Its step scatters from glass to glass by 0.6 to 1.2 V, depending on the layer, so only the mean of many is a prediction. A state's shares are as the DFT code divides it among the atoms, and another division would give other shares.", "zero_of_the_shifts": "The blank only adds HfO₂ to HfO₂, which should shift nothing, yet its vacuum step lies 0.26 ± 0.05 V from that of the stack with no layer, for an unknown cause. So the zero of these shifts is unsure by about that much, and those from the blank were mostly more negative than the measured ones.", "threshold_shift_of_all_cells_V": {"mean": -1.373, "standard_error": 0.101, "cells": 124, "mean_from_the_stack_with_no_layer": -1.105}, "r2SCAN": {"vacuum_step_hafnia_less_silica_eV": -0.802, "slab_gap_eV": 4.381, "highest_filled_state_shares": {"O": 0.9, "Si": 0.03, "Hf": 0.01, "Be": 0.01, "Cs": 0.05}, "lowest_empty_state_shares": {"O": 0.62, "Si": 0.33, "Hf": 0.01, "Be": 0.01, "Cs": 0.03}, "threshold_shift_V": -0.204, "largest_force_left_eV_per_angstrom": 0.046, "dopants": {"Be": {"effective_coordination_number": 2.89, "oxygen_bond_angstrom": 1.538, "share_of_its_oxygens_on_Si": 0.3, "share_of_its_oxygens_on_Hf": 0.7}, "Cs": {"effective_coordination_number": 6.49, "oxygen_bond_angstrom": 3.103, "share_of_its_oxygens_on_Si": 0.64, "share_of_its_oxygens_on_Hf": 0.5}}, "Si_O_Si_bridges": 44, "oxygens_on_one_Si": 8, "O_O_bonds": 0}, "structure_from_the_learned_potentials": {"cell_angstrom": [10.5, 10.5, 29.0], "elements": "O Si O Si O O O O O O Si O Si O O O O Si O Si O O O Si O O Si O O O O Si Si Si O O Si O Si O O O O O O O Si Si Si O Si O Si Si O Si O O O O Si O Si Si O O O O O O Si O O Hf O O Hf Hf Hf Hf O Hf O O Hf O Hf Hf Hf Hf O Hf O O O Hf O O Hf Hf O O O O O O O O O O O Hf Hf O O O O O Hf O Hf Hf O Hf Hf O O O Hf O O O O O O O Hf O O O O O O O O Be Cs O Cs Be O Be O O Cs Be O Cs", "tags": "01110011101001001010010001100110000011100011000111010000011110111111101121121222211212222111122112211222212212121121222121121112222112111112121111111111111111", "positions_angstrom": [[3.092, 1.121, 7.596], [0.174, 8.449, 11.557], [5.579, 5.776, 9.261], [5.839, 8.502, 10.689], [2.183, 6.984, 5.805], [3.866, 6.94, 7.846], [1.905, 2.268, 9.539], [10.127, 7.197, 10.599], [2.207, 10.189, 9.556], [9.058, 6.115, 8.514], [2.886, 9.221, 10.7], [5.565, 9.463, 7.438], [1.804, 0.98, 8.562], [10.322, 4.56, 9.693], [3.583, 2.873, 5.782], [0.832, 9.074, 6.443], [9.395, 2.196, 10.405], [8.568, 6.41, 7.004], [1.734, 8.23, 11.188], [7.041, 9.083, 7.999], [3.903, 4.361, 8.079], [10.473, 8.208, 13.2], [1.005, 6.893, 8.116], [4.42, 4.039, 6.565], [9.868, 6.897, 6.114], [6.431, 7.055, 11.278], [4.608, 0.33, 12.192], [9.535, 0.22, 5.435], [8.294, 2.97, 8.065], [7.294, 5.363, 16.166], [4.262, 8.445, 10.211], [8.001, 0.454, 5.968], [0.483, 0.132, 6.17], [3.167, 1.306, 5.991], [6.786, 10.088, 5.23], [8.024, 4.979, 6.381], [3.636, 4.973, 11.705], [8.378, 6.981, 17.866], [7.919, 6.836, 16.292], [7.524, 7.674, 7.246], [7.779, 2.079, 5.789], [0.487, 0.898, 7.617], [6.941, 8.895, 9.574], [9.095, 7.109, 15.18], [7.997, 10.326, 7.497], [5.934, 3.531, 6.772], [3.774, 6.914, 6.201], [8.927, 3.566, 9.591], [2.464, 2.18, 11.069], [3.311, 9.835, 12.178], [7.532, 3.424, 6.713], [2.744, 3.624, 11.729], [3.947, 5.738, 8.952], [5.308, 9.598, 5.841], [4.627, 8.132, 5.489], [0.841, 7.464, 6.593], [4.285, 0.281, 5.423], [7.68, 4.489, 10.399], [5.837, 9.82, 11.671], [10.104, 9.965, 11.221], [10.062, 1.162, 11.598], [4.343, 5.45, 5.737], [10.428, 6.214, 9.299], [6.364, 5.492, 10.626], [6.872, 8.073, 16.257], [0.833, 6.005, 14.351], [1.196, 1.485, 11.826], [3.132, 5.729, 10.321], [9.309, 1.38, 12.952], [1.712, 0.873, 5.358], [0.113, 7.443, 14.689], [3.965, 1.472, 11.178], [3.689, 3.102, 21.763], [9.087, 10.332, 19.607], [2.135, 3.046, 18.213], [8.889, 8.348, 23.718], [3.871, 9.992, 19.534], [10.186, 3.097, 23.346], [2.275, 8.35, 22.245], [4.938, 3.098, 23.347], [6.41, 10.098, 21.956], [8.693, 3.127, 19.607], [2.688, 9.889, 17.92], [8.938, 6.597, 21.76], [6.27, 1.238, 17.93], [8.889, 1.35, 23.718], [10.186, 6.597, 23.346], [10.187, 10.096, 23.347], [7.523, 1.348, 22.242], [3.237, 3.286, 16.361], [4.568, 4.713, 16.141], [3.82, 2.973, 19.644], [4.965, 1.281, 19.698], [8.938, 10.096, 21.76], [3.64, 8.35, 23.721], [5.947, 4.656, 17.595], [2.032, 4.034, 14.859], [3.64, 4.854, 23.722], [2.274, 4.851, 22.246], [4.059, 6.583, 19.619], [6.19, 1.278, 15.978], [0.83, 4.848, 23.768], [3.64, 1.351, 23.72], [8.89, 4.849, 23.718], [1.161, 6.6, 21.957], [0.365, 6.904, 19.076], [8.94, 3.098, 21.759], [6.083, 8.347, 23.766], [10.12, 4.575, 19.585], [6.411, 3.097, 21.957], [10.496, 9.497, 18.618], [4.937, 10.097, 23.347], [1.249, 5.136, 18.582], [7.38, 3.097, 18.06], [6.082, 1.347, 23.768], [7.708, 4.926, 20.109], [1.16, 3.098, 21.958], [1.161, 10.1, 21.958], [7.524, 4.848, 22.242], [10.216, 1.704, 19.211], [2.273, 1.349, 22.246], [9.03, 6.455, 19.684], [7.989, 8.358, 20.036], [7.523, 8.348, 22.243], [6.598, 8.443, 18.333], [4.954, 4.677, 19.5], [7.75, 1.389, 20.152], [3.689, 10.099, 21.762], [4.937, 6.597, 23.346], [6.41, 6.597, 21.955], [3.689, 6.6, 21.762], [0.925, 8.189, 15.88], [7.781, 10.258, 18.114], [0.832, 8.348, 23.77], [4.762, 2.826, 17.768], [2.363, 1.365, 20.092], [1.47, 8.373, 18.044], [2.544, 4.836, 20.16], [0.45, 4.833, 16.835], [0.832, 1.347, 23.77], [2.544, 8.329, 20.039], [6.082, 4.846, 23.768], [5.596, 6.621, 18.143], [2.733, 6.554, 18.038], [3.23, 5.786, 13.009], [0.883, 4.88, 15.46], [7.714, 9.828, 14.094], [5.272, 4.726, 11.616], [0.905, 0.65, 14.996], [4.984, 1.228, 15.051], [5.273, 9.917, 17.935], [2.139, 5.223, 13.863], [3.582, 1.655, 15.475], [5.124, 8.35, 19.874], [4.122, 7.636, 15.364], [1.255, 1.898, 19.139], [5.166, 0.905, 13.548], [7.339, 3.408, 13.794]]}, "structure_after_r2SCAN": {"cell_angstrom": [10.5, 10.5, 29.0], "elements": "O Si O Si O O O O O O Si O Si O O O O Si O Si O O O Si O O Si O O O O Si Si Si O O Si O Si O O O O O O O Si Si Si O Si O Si Si O Si O O O O Si O Si Si O O O O O O Si O O Hf O O Hf Hf Hf Hf O Hf O O Hf O Hf Hf Hf Hf O Hf O O O Hf O O Hf Hf O O O O O O O O O O O Hf Hf O O O O O Hf O Hf Hf O Hf Hf O O O Hf O O O O O O O Hf O O O O O O O O Be Cs O Cs Be O Be O O Cs Be O Cs", "tags": "01110011101001001010010001100110000011100011000111010000011110111111101121121222211212222111122112211222212212121121222121121112222112111112121111111111111111", "positions_angstrom": [[3.092, 1.121, 7.596], [0.115, 8.527, 11.427], [5.57, 5.778, 9.266], [5.826, 8.481, 10.672], [2.183, 6.984, 5.805], [3.866, 6.94, 7.846], [1.871, 2.293, 9.492], [10.106, 7.247, 10.515], [2.206, 10.177, 9.522], [9.058, 6.115, 8.514], [2.876, 9.219, 10.676], [5.565, 9.463, 7.438], [1.804, 0.98, 8.562], [10.328, 4.582, 9.69], [3.583, 2.873, 5.782], [0.832, 9.074, 6.443], [9.406, 2.229, 10.347], [8.568, 6.41, 7.004], [1.699, 8.269, 11.184], [7.041, 9.083, 7.999], [3.903, 4.361, 8.079], [10.273, 8.34, 13.025], [1.005, 6.893, 8.116], [4.42, 4.039, 6.565], [9.868, 6.897, 6.114], [6.418, 7.05, 11.283], [4.614, 0.373, 12.053], [9.535, 0.22, 5.435], [8.294, 2.97, 8.065], [6.918, 5.473, 15.809], [4.244, 8.413, 10.197], [8.001, 0.454, 5.968], [0.483, 0.132, 6.17], [3.167, 1.306, 5.991], [6.786, 10.088, 5.23], [8.024, 4.979, 6.381], [3.592, 4.968, 11.685], [7.999, 7.11, 17.5], [7.554, 6.936, 15.932], [7.524, 7.674, 7.246], [7.779, 2.079, 5.789], [0.487, 0.898, 7.617], [6.938, 8.862, 9.563], [8.762, 7.176, 14.845], [7.997, 10.326, 7.497], [5.934, 3.531, 6.772], [3.774, 6.914, 6.201], [8.925, 3.596, 9.574], [2.459, 2.17, 11.005], [3.321, 9.87, 12.126], [7.532, 3.424, 6.713], [2.766, 3.586, 11.695], [3.947, 5.738, 8.952], [5.308, 9.598, 5.841], [4.627, 8.132, 5.489], [0.841, 7.464, 6.593], [4.285, 0.281, 5.423], [7.668, 4.498, 10.389], [5.827, 9.818, 11.613], [10.097, 10.034, 11.021], [10.067, 1.182, 11.504], [4.343, 5.45, 5.737], [10.434, 6.22, 9.28], [6.346, 5.492, 10.636], [6.505, 8.169, 15.88], [0.529, 6.063, 14.052], [1.203, 1.468, 11.76], [3.099, 5.719, 10.295], [9.316, 1.393, 12.856], [1.712, 0.873, 5.358], [-0.19, 7.486, 14.443], [3.953, 1.45, 10.992], [3.294, 3.237, 21.363], [8.728, 10.46, 19.214], [1.745, 3.152, 17.782], [8.494, 8.483, 23.317], [3.512, 10.132, 19.152], [9.791, 3.232, 22.946], [1.88, 8.485, 21.845], [4.543, 3.233, 22.947], [6.015, 10.233, 21.555], [8.347, 3.279, 19.226], [2.334, 10.023, 17.534], [8.543, 6.732, 21.36], [5.973, 1.389, 17.712], [8.494, 1.485, 23.317], [9.791, 6.732, 22.945], [9.792, 10.232, 22.946], [7.128, 1.483, 21.842], [2.954, 3.328, 15.984], [4.199, 4.815, 15.782], [3.418, 3.113, 19.266], [4.575, 1.424, 19.388], [8.543, 10.231, 21.36], [3.245, 8.486, 23.321], [5.578, 4.782, 17.233], [1.63, 4.044, 14.579], [3.245, 4.989, 23.321], [1.879, 4.986, 21.846], [3.678, 6.702, 19.221], [6.009, 1.51, 15.757], [0.435, 4.983, 23.368], [3.245, 1.486, 23.32], [8.494, 4.984, 23.318], [0.766, 6.735, 21.556], [-0.004, 7.014, 18.69], [8.545, 3.233, 21.359], [5.688, 8.482, 23.365], [9.762, 4.715, 19.217], [6.016, 3.232, 21.557], [10.136, 9.624, 18.242], [4.542, 10.232, 22.946], [0.856, 5.249, 18.145], [7.037, 3.278, 17.707], [5.687, 1.482, 23.368], [7.335, 5.067, 19.716], [0.765, 3.233, 21.558], [0.766, 10.235, 21.557], [7.129, 4.983, 21.842], [9.84, 1.832, 18.821], [1.878, 1.484, 21.846], [8.664, 6.584, 19.306], [7.607, 8.487, 19.647], [7.128, 8.483, 21.842], [6.23, 8.568, 17.96], [4.57, 4.809, 19.134], [7.343, 1.523, 19.709], [3.294, 10.234, 21.362], [4.542, 6.732, 22.946], [6.015, 6.732, 21.555], [3.294, 6.736, 21.361], [0.591, 8.225, 15.642], [7.454, 10.357, 17.713], [0.436, 8.483, 23.369], [4.416, 2.934, 17.441], [1.963, 1.506, 19.694], [1.125, 8.49, 17.725], [2.14, 4.948, 19.746], [-0.087, 4.912, 16.461], [0.436, 1.482, 23.37], [2.166, 8.46, 19.648], [5.687, 4.982, 23.368], [5.211, 6.747, 17.764], [2.353, 6.654, 17.641], [3.07, 5.792, 12.936], [0.464, 4.89, 15.126], [7.633, 10.054, 14.105], [5.232, 4.749, 11.619], [0.72, 0.689, 14.928], [4.862, 1.403, 14.79], [4.94, 10.09, 17.596], [1.864, 5.279, 13.666], [3.404, 1.744, 15.07], [4.743, 8.474, 19.485], [3.784, 7.896, 14.97], [0.876, 2.019, 18.718], [5.193, 1.058, 13.336], [7.41, 3.445, 13.718]]}, "run_times": ["melt and quench of 2 cells with the learned potential PET-MAD, 64 runs (158 atoms): 2,095 to 4,221 s each on 4 vCPUs (AMD EPYC, Intel Xeon).", "r²SCAN relaxation, 125 runs (158 atoms): 93 to 1,151 s each on 16 vCPUs (AMD EPYC, Intel Xeon).", "HSE06 single point, 4 runs (158 atoms): 336 to 896 s each on 16 vCPUs (AMD EPYC, Intel Xeon)."]}